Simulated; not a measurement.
{"formula": "Sr3Ni2O6", "space_group": "R-3c", "property": "vacancy", "of": {"defect": "Ni vacancy", "site": ["Ni", "6a", 0, 0, 0.25], "charge": 0}, "method": {"name": "r²SCAN+U (U = 2.4 eV on Ni) supercell, relaxed in a fixed cell", "program": "dft", "known_error": ""}, "notes": ["It is in a ferromagnetic supercell of 88 atoms that repeats every 10.8 Å.", "With a U, the energy of elemental Ni has a shift that is fitted to measured formation enthalpies.", "In the compound the chemical potential of Ni is at most its element's, and wherever it is lower, the vacancy costs less by as much.", "Only the neutral defect was calculated, though in a crystal with a gap a charged one may cost less.", "An element's sites are numbered in the order in which the structure lists them.", "The remaining notes are on the crystal's structure and ground state.", "In our tests on oxides of divalent Mn or Ni, the gap in r²SCAN with a U was mostly too narrow, by up to 1.8 eV.", "r²SCAN+U can choose the wrong magnetic order, or give one to a crystal that really has none."], "caution": "The crystal's structure or ground state is in some doubt; see the notes after the results.", "structure": {"cell": {"a": 9.486, "c": 10.777}, "sites": [["Sr", "18e", 0.3662, 0, 0.25], ["Ni", "6a", 0, 0, 0.25], ["Ni", "6b", 0, 0, 0], ["O", "36f", 0.0251, 0.1691, 0.3917]], "relaxed_in": "r²SCAN+U (U = 2.4 eV on Ni)", "starting_structure": "a guess, made by putting other elements into another crystal's structure, and relaxing or resizing it with learned potentials"}, "values": {"formation_energy_with_its_atom_put_in_its_element_eV": 4.5, "element_as": "Ni's fitted energy", "change_of_net_moment_muB": -4.0}, "ground_state": {"method": "r²SCAN+U", "program": "dft", "energy_above_hull_meV_per_atom": 0, "magnetic_order": "ferromagnetic", "kind_of_order_is_decided_in_this_method": false}, "notes_on_the_results": {"notes": ["Of the sites that DFT relaxed, the cheapest is Ni1.", "Relaxing moves the nearest atoms: 6 O by 0.17 Å outwards.", "The crystal's gap in r²SCAN+U is 1.73 eV, and the vacancy leaves 1.0 empty states in it, about 0.7 eV above the valence band, and 1.0 holes in the valence band or near it.", "If Ni's charge in the crystal is +2, as was assumed, its vacancy leaves two holes. A U can hold them on single atoms, so relaxations were started with them on chosen atoms, and with none chosen. In the lowest, they go partly to 1 Ni at 5.4 Å from the empty site. The moment within that atom's sphere is 1.1 μB, against 1.7 in the crystal. Every start ended in that state. No start put a lone hole on a single anion. Other placements may be lower.", "A learned potential (PET-OMat) gave DFT its first guess, and found no other low minimum by pushing the atoms around this vacancy. Two further starting structures for DFT, on one of the sites, had a new bond between two of the vacancy's anions. One of those gave the lowest form, though those anions moved apart again. Such a starting structure might lower another site too. Also relaxed: Ni1 from its first guess, 0.05 eV higher (its largest move is O's 0.21 Å); Ni1 from a starting structure with bonded anions, 0.64 eV higher (its largest move is O's 0.74 Å and its shortest new contact is O–O at 1.44 Å). A further site was relaxed only with that potential, which puts Ni2 higher, though it can misrank them.", "The remaining notes are on the crystal's structure and ground state.", "The magnetic order is undecided, since the lowest states are too close to rank with confidence.", "The gap depends on the order: in r²SCAN+U and on the same k-points, another state, with opposed spins and no net moment, has a gap that is 0.06 eV wider."]}, "run_times": {"this_property": ["The learned potential PET-OMat, relaxations of a supercell with a vacancy (87 atoms, 2 defect positions): 83 s on 16 vCPUs (AMD EPYC).", "r²SCAN+U relaxation in a fixed cell, 7 runs (4 k-points, spin-polarised): from 65 s (88 atoms, 6 steps) to 3.1 min (87 atoms, 16 steps) on 16 vCPUs (AMD EPYC), summing to 14 min.", "r²SCAN+U single point (22 atoms, 16 k-points, spin-polarised): 14 s on 4 vCPUs (AMD EPYC).", "r²SCAN+U single point, 3 runs (spin-polarised): from 9 s (22 atoms, 108 k-points) to 5.5 min (87 atoms, 3×3×3 k-mesh) on 16 vCPUs (AMD EPYC), summing to 8.9 min.", "Together these used 6.6 vCPU-hours.", "Its runs, timed or not, include those on the perfect crystal, but not any shared ones behind its element's energy."]}}